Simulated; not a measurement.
{"formula": "V5Se2S6", "space_group": "C2/m", "property": "effective masses", "method": {"name": "r²SCAN without spin–orbit coupling or phonons, as the bare bands' conductivity masses, averaged over each edge's carriers at 300 K", "program": "The DFT code and BoltzTraP2 26.3.1", "known_error": "We have no test on magnets, whose masses depend strongly on the functional."}, "notes": ["A carrier's mass is the harmonic mean over directions.", "The distance to the next band is the least at one k-point, among the states within 0.1 eV of the edge.", "A density-of-states mass is that of one band with both spins which would hold as many carriers.", "The moments are held in their order, which a real crystal may have lost at 300 K. Another order, even of nearly the same energy, can halve or double a heavy mass.", "Coordinates of k are in the reciprocal axes of the conventional cell.", "The remaining notes are on the crystal's structure and ground state.", "r²SCAN can choose the wrong magnetic order, or give one to a crystal that really has none."], "caution": "Some of these results are doubtful; see the notes after them.", "structure": {"cell": {"a": 11.406, "b": 7.019, "c": 8.175, "beta": 133.5}, "sites": [["V", "2a", 0, 0, 0], ["V", "4h", 0, 0.2106, 0.5], ["V", "4i", 0.2427, 0, 0.955], ["Se", "4i", 0.3055, 0, 0.3294], ["S", "4i", 0.2112, 0, 0.6461], ["S", "8j", 0.0513, 0.2419, 0.8401]], "relaxed_in": "r²SCAN", "starting_structure": "a calculated one, made by putting other elements into a structure from the Materials Project or the Crystallography Open Database and relaxing it with the learned potential PET-OMat"}, "values": {"electron_mass_mₑ": 2.6, "electron_masses_by_direction_mₑ": {"at 11° from the normal to the ab plane": 1.8, "along b": 2.7, "at 11° from a": 4.3}, "electron_density_of_states_mass_mₑ": 2.6, "effective_density_of_conduction_states_at_300_K_per_cm3": 1.1e+20, "conduction_bottom_at": "near k = (1, 0.28, −0.5)", "distance_to_the_next_conduction_band_of_its_spin_eV": 0.02, "distance_to_the_conduction_bottom_of_the_other_spin_eV": 0.16, "hole_mass_mₑ": 1.8, "hole_masses_by_direction_mₑ": {"at 16° from the normal to the ab plane": 0.79, "at 16° from a": 4.8, "along b": 5.8}, "hole_density_of_states_mass_mₑ": 2.7, "effective_density_of_valence_states_at_300_K_per_cm3": 1.1e+20, "valence_top_at": "zone-boundary point k = (1, 0, −0.5)", "distance_to_the_next_valence_band_of_its_spin_eV": 0.18, "distance_to_the_valence_top_of_the_other_spin_eV": 0.32}, "ground_state": {"method": "r²SCAN", "program": "dft", "energy_above_hull_meV_per_atom": 5, "magnetic_order": "ferromagnetic"}, "notes_on_the_results": {"notes": ["HSE06 puts the conduction bottom at zone-boundary point k = (1, 0, −0.5), so the electrons' masses may differ from these.", "HSE06 puts the valence top at Γ, so the holes' masses may differ from these.", "The gap of these bands, 0.18 eV, is well under HSE06's, 0.49, but HSE06 can overstate the gaps of such compounds, so either may be the nearer.", "The real crystal may be a metal, without these band edges.", "The remaining notes are on the crystal's structure and ground state.", "Calculated moments can open a gap as narrow as this crystal's in one that is really a metal, as r²SCAN's do in TaSe₂, though a real gap may also be wider."]}, "run_times": {"this_property": ["r²SCAN single point with band energies, 7 runs (13 atoms, 180 k-points, spin-polarised): from 14 s (bands at 1 k-point) to 36 s (bands at 320 k-points) on 16 vCPUs (AMD EPYC), summing to 2.9 min.", "BoltzTraP2, band interpolation and Boltzmann transport (13 atoms, 12 bands, 614 irreducible k-points): 37 s on 4 vCPUs (Intel Xeon).", "Together these used 49 vCPU-minutes."]}}